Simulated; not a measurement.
{"formula": "CaGe(BO3)2", "space_group": "R-3", "property": "point defect", "of": {"defect": "Be on B's site"}, "method": {"name": "r²SCAN supercell at one k-point, searched from several starting structures in PBEsol, corrected for its size, and set against HSE06's band edges", "program": "VASP 6.6.1, with our DFT code for the band edges and the permittivity, and pydefect 0.10.1 for the correction", "known_error": "Twenty-four acceptors' levels were 0.26 eV from measured ones on average, and mostly too deep, and localised holes were up to 0.8 eV too deep; formation energies were 0.5 eV off for Schottky and Frenkel pairs, nearly all in halides, and a like calculation of neutral oxygen vacancies was 0.8 eV off."}, "notes": ["Charges from +3 to −1 were calculated, in a supercell of 110 atoms whose images lie 10.8 Å apart. There, at one mean-value k-point, away from Γ, VASP relaxed 17 defect structures with PBEsol, and then, with r²SCAN, the best at each charge that the defect held. A relaxation stops, often at its first step in the second functional, once it is predicted to gain under 4 meV more in the first or 8 meV in the second, and that gain is counted. One that runs out of steps may have up to 50 meV left. The size correction (after Kumagai and Oba) uses a static permittivity of 7.5 to 9.4 by axis.", "The remaining notes are on the crystal's structure and ground state.", "The gap in r²SCAN is typically 20 to 30% too narrow, by our tests."], "caution": "Some of these results are doubtful; see the notes after them.", "structure": {"cell": {"a": 4.708, "c": 15.637}, "sites": [["Ca", "3a", 0, 0, 0], ["Ge", "3b", 0, 0, 0.5], ["B", "6c", 0, 0, 0.2335], ["O", "18f", 0.0207, 0.4013, 0.9042]], "relaxed_in": "r²SCAN", "starting_structure": "a calculated one, made by putting other elements into a structure from the Materials Project or the Crystallography Open Database and relaxing it with the learned potential PET-OMat"}, "values": {"host_band_gap_eV": 6.7, "stable_charges": [2, 0, -1], "further_charges_may_be_stable": true, "transition_levels": [{"charges": "+2/0", "above_valence_band_eV": null, "below_conduction_band_eV": null}, {"charges": "0/-1", "above_valence_band_eV": 2.03, "below_conduction_band_eV": 4.67, "kind": "hole localised at the defect"}], "formation_energy_with_fermi_level_at_valence_band_top_eV": {"+2": 1.17, "+1": 1.83, "0": 2.3, "-1": 4.33}, "formation_energy_with_fermi_level_in_mid_gap_eV": 0.98, "growth_for_these_energies": {"favours_the_defect": "most", "chemical_potentials_from_elements_at_0_K_eV": {"Be": -4.9, "B": -4.89}, "in_equilibrium_with": ["the phases into which the crystal would decompose, in its place", "O₂ gas at 1000 K and 1 bar", "solid GeO₂ from the Materials Project", "solid Ca₂B₆O₁₁ from the Materials Project", "solid Ca₁₀Ge₁₆B₆O₅₁ from the Materials Project", "solid Be₂GeO₄ from the Materials Project"]}, "unpaired_electrons": {"+2": 1, "0": 1, "-1": 0}, "capture_of_a_carrier": {"charge_before": 0, "captures": "electron", "zero_phonon_line_eV": 4.67, "relaxation_energy_eV": 1.34, "mean_phonon_energy_meV": 79, "huang_rhys_factor": 16.8, "classical_barrier_to_nonradiative_capture_eV": 2.07, "emission_peak_if_radiative_eV": 3.33, "emission_width_at_300_K_eV": 0.8}}, "ground_state": {"method": "r²SCAN", "program": "our DFT code", "energy_above_hull_meV_per_atom": 6, "magnetic_order": "none"}, "notes_on_the_results": {"notes": ["Aligned by the mean electrostatic potential, HSE06's valence-band top lies 0.87 eV below r²SCAN's, and its conduction-band bottom 0.34 eV above r²SCAN's, whose gap is 5.49 eV with the supercell's settings. Unless it is said below, a deep level stays put while those edges move, so its depth changes by that edge's shift.", "The level (+2/0) isn't settled, since if the localised hole comes out too deep, it comes out too near the valence band. The crossing (+2/−1) doesn't depend on that, and lies 1.05 eV above the valence-band top. At the level (0/−1) the hole is localised on a single O (one with 1 Be, 1 Ca and 1 Ge neighbours). Its energy is taken from the orbital that it empties, in the distorted cell with that orbital filled, since r²SCAN would spread it out, and moves with the valence-band top from r²SCAN to HSE06.", "At a charge of −1, it has 3 O at 1.52 Å, where B had 3 O at 1.38 Å. At a charge of +2, with one unpaired electron and 85% of the atoms' spin on three O, it has 5 O at 1.53 to 1.84 Å, where B had 3 O at 1.38 Å, and lies 0.9 Å off the site, and one O atom has moved 0.7 Å off its site, and two O have formed a bond of 1.39 Å. At a charge of 0 the defect has the localised hole. 81% of its orbital is on one O. The O's bond to Be, of 1.52 Å, lengthens by 0.08 Å, its bond to Ge, of 1.81 Å, lengthens by 0.12 Å, and its bond to Ca, of 2.27 Å, lengthens by 0.18 Å.", "These energies put the crystal 6 meV per atom above its competing phases of other formulas, which is within the functional's error, so it is taken as level with them, which narrows the chemical potentials' range or fixes them.", "At a charge of 0 the defect can capture an electron from the conduction-band bottom, which frees 4.67 eV. The atoms then move, by 2.3 amu^½ Å in mass-weighted distance, and give 1.34 eV to phonons, so the emission peaks at 3.33 eV. Of that relaxation, 0.39 eV is the correction for the cell's size, mostly for the ions' polarisation beyond it. The motion and its forces are only those within the cell. By the forces that set off that motion, the phonons' mean energy is 79 meV, and so the Huang–Rhys factor is 17. That makes the band 0.77 eV wide at half its height in the cold, and 0.80 eV at 300 K. The two states' parabolas cross 2.1 eV up, which is the classical barrier to capture without light. Any error in HSE06's gap passes into these energies. Stiff modes rule the phonons' mean energy, so the Huang–Rhys factor is a lower bound. The electron is taken from its band's edge, though by this method it first traps itself in this crystal, by 0.91 eV, which would lower the zero-phonon line by as much. In our tests in GaN, this method's emission peaks were 0.15 to 0.9 eV too low.", "By this method a hole also traps itself in the perfect crystal, by 0.85 eV, so no more than the rest of its depth binds it to the defect.", "These numbers aren't settled, and are only for information. Counted from the valence-band top, the runs put the level (+2/0) at 0.56 eV.", "O₂ is taken as no richer than at 1000 K and 1 bar, and all else is at 0 K. With the Fermi level less than 2.38 eV below the conduction-band bottom its energy is below zero, so it would form until it had pushed the Fermi level back.", "Only the nearest neighbours are listed, so longer bonds may be left out. HSE06 often makes so wide a gap too narrow, by a few tenths of an eV or, in the widest, by over 2 eV, so levels may lie further from one edge or both than is given, and one just inside the true gap may be missed. The edges' error also passes into the formation energies of charged states, and of those with a shallow or localised carrier."]}, "run_times": {"this_property": ["Our DFT code, r²SCAN single point (10 atoms, 100 k-points): 3 s on 4 vCPUs (Intel Xeon 6975P-C).", "Our DFT code, HSE06 single point with band energies (10 atoms, 4×4×4 k-mesh, bands at 1 k-point): 20 s on 16 vCPUs (Intel Xeon).", "Our DFT code, r²SCAN single point with band energies (10 atoms, 196 k-points, bands at 4 k-points): 4 s on 4 vCPUs (AMD EPYC).", "Our DFT code, r²SCAN DFPT Γ-point phonons, permittivity and Born charges with their ground state (10 atoms, 100 k-points, further k-points of its own for the field's response): 17 s on 4 vCPUs (Intel Xeon 6975P-C).", "pydefect, finite-size charge corrections, 25 runs: 2 to 4 s each on 4 vCPUs, summing to 66 s.", "Its runs, timed or not, include those on the perfect crystal, and any on an element, but not those behind its hull of competing phases."]}}